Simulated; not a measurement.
{"fragment": "MoCl4", "formula": "MoCl4", "covered_by": "N(CH3)2*, 5 in the cell, or 3.7 a nm²", "face": "Mo₃Si(110)", "about": "Part of a network of reactions for the thermal atomic layer deposition of Mo3Si on itself. The slab was cut from the crystal at rev-vdW-DF2's lattice (a = 4.891 Å), and is 6.7 Å thick, with its lowest 44% of atoms held and Si outermost. In rev-vdW-DF2 it had the lowest surface energy of 15 endings of 5 low-index faces that aren't polar, each in its smallest cell, at chemical potentials midway between those of the film's equilibria with its two neighbouring solids. In rev-vdW-DF2's tests of this slab with Cl, CO and an adatom, a finer k-mesh than the energies' moved an energy of adsorption by up to 0.008 eV (0.5%), a wider cell (where the site was the same) by 0.005 eV (0.3%), and more held layers by 0.05 eV (3.1%), where the percentages are of those energies' mean size.", "method": "Plane-wave PAW DFT in our DFT code. rev-vdW-DF2 made the structures and vibrations, from starts that learned potentials proposed, and r²SCAN+rVV10, optB88-vdW and RPBE are single points on those structures. optB88-vdW is close kin to rev-vdW-DF2, so their agreement shows little. RPBE has no dispersion, so it binds large fragments too weakly, to the slab and to each other. A star marks what is adsorbed. Energies are electronic, with no zero-point energy unless they say so. PET-MAD ran with D3 dispersion. The slab is Mo48Si24, with its lowest 32 atoms held, in a cell of 1.35 nm² by 25 Å, with a dipole correction. Its k-mesh is 2×2 shifted for structures and 3×3 shifted for energies, which are extrapolated from a Gaussian smearing of 0.2 eV. Each energy had a search for lower electronic states. rev-vdW-DF2's also tested for a magnet, and the other methods have spin only where it found one. In a bond or a structure the slab's atoms are marked (s) and the layer's (l), and z is from the slab's highest atom under the layer alone. Atoms count as bonded within 1.22 times the sum of their covalent radii plus 0.1 Å, and hollows of different stacking aren't told apart. Wavenumbers are with the slab held still, so by the reduced mass the stretch of a bond to one of its atoms is too low, by up to about half where that atom is much the lighter. The layer is held still too, so the stretch of a heavy atom's bond to one of its light atoms can be several times too low. The layer's copies are spectators, and whatever the equation names is added to them. Every structure has that same count, which stay whole on the slab but are arranged anew, and its energy is taken against the layer alone, as its own search arranged it, which needn't be the lowest way. What is added can squeeze the spectators into the rest of a small cell, which can cost more than on a wide face at this coverage. Only a metal atom that is added, bare or in a complex, may bond to spectators, and not if one of its ligands is their like. Any other bond to one counts as another species, and so as another step. Whether such a layer would form, or last at a process's temperature, isn't tested here.", "the_layer_alone_in_rev-vdW-DF2": {"copies_by_their_bonds": {"N to 1 Mo and 1 Si": 3, "N to 1 Si": 2}}, "known_errors": ["Against 9 binding energies of H, O and small molecules on Ru, Rh and Ir, derived from measurements, the mean absolute error was 0.33 eV (29% of the mean size) in rev-vdW-DF2, 0.49 (43%) in r²SCAN+rVV10, 0.33 (29%) in optB88-vdW and 0.29 (25%) in RPBE. In rev-vdW-DF2, all of them were too strong. RPBE's error is mostly that of NH₃ and two alkanes, which it binds too weakly or not at all. In rev-vdW-DF2, 7 differences between them of over 0.2 eV (0.61 on average) were 25% off, and 100% had the right sign. So rev-vdW-DF2 missed our pass mark (0.2 eV and 25%, with differences under 50% off and 85% right in sign). Trends between faces are barely tested. No measured case had a halogen, a precursor or a large ligand, or was on Mo or a compound.", "In all 26 whole reactions that were checked against tabulated enthalpies (of metal halides, carbonyls and RuO₄), all four methods put the way from the gaseous precursor to the film too far uphill, by a mean 1.6 to 1.9 eV a molecule (47% to 57% of the mean size). Their spread doesn't show this error, and how it's shared among the steps is unknown.", "That check is of clean faces. Among spectators only two values were checked, water's binding among O on Ru and CO's barrier to burning among O on Rh (with 0.44 of a layer, against the measured 0.5), and the mean absolute error was 0.18 eV (20% of the mean size) in rev-vdW-DF2, 0.33 (37%) in r²SCAN+rVV10, 0.18 (21%) in optB88-vdW and 0.27 (30%) in RPBE. These are too few for a pass.", "A lower arrangement may exist. A fragment that is no step's reactant has seldom had such a start.", "Of 161 random states and tops on covered faces, a search twice as long from another seed found one lower by over 0.1 eV for 29 (18%), by 1.12 eV at most, and only a higher one for 25. It found one for 1 of the 2 that had none.", "In 14 random cases with no spin in the narrower cells, VASP's r²SCAN+rVV10 gave the saddles' heights over their two ends within 0.008 eV of this program's on average (1.0% of their mean size), and 0.04 eV at worst."], "search": "The learned potential PET-MAD relaxed 56 starts, and then 48 changes to the lowest. The starts brought the free molecule down onto the layer or into a hole in it, or took its poses from the clean face, so a lower form may lie behind a barrier. Another learned potential relaxed the lowest again. DFT relaxed 4 of the proposed structures.", "reaction": "MoCl4(g) → MoCl4*", "its_energy_eV": {"covered": {"rev-vdW-DF2": -2.77, "r²SCAN+rVV10": -2.86, "optB88-vdW": -2.77, "RPBE": -0.15, "range": "2.71 eV, 127% of their mean size (0.09 eV without RPBE)", "signs": "agree"}, "clean": {"rev-vdW-DF2": -3.28, "r²SCAN+rVV10": -2.98, "optB88-vdW": -3.21, "RPBE": -1.45}}, "rise_from_the_clean_face_eV": {"rev-vdW-DF2": 0.51, "r²SCAN+rVV10": 0.12, "optB88-vdW": 0.44, "RPBE": 1.29, "range": "1.17 eV, 198% of their mean size (0.39 eV without RPBE)", "signs": "agree"}, "entrance": "PET-MAD pressed the molecule through the layer onto the slab and lifted it off in several ways, and DFT relaxed only the highest point of the lowest one or two, with the height of its centre held and springs that keep its bonds from stretching far, which can raise it. A point whose layer then moved by over 0.8 Å is passed over, so the easiest way in may be lower. It lay 5.9 Å from the slab, and at -0.33 eV against the free molecule in rev-vdW-DF2. So no clear barrier over the gas was seen, but the potential may hide one further in. The layer moved by up to 0.6 Å in that relaxation, so a point further in may lie higher.", "in_rev-vdW-DF2": {"bonded": "Mo to 2 Mo and 2 Si; Cl to 1 Si; Cl to 1 Mo (×2); Mo to a spectator's N", "bonded_on_the_clean_face": "Mo to 3 Mo and 1 Si; Cl to 1 Si (×2); Cl to 1 Mo (×2)", "bonds_to_the_slab_Å": {"Mo1–Si(s)": [2.68, 2.79], "Mo1–Mo(s)": [2.71, 2.75], "Cl3–Si(s)": [2.32], "Cl4–Mo(s)": [2.52], "Cl5–Mo(s)": [2.57]}, "own_bonds_Å": {"Mo1–Cl2": 2.43, "Mo1–Cl3": 2.47, "Mo1–Cl4": 2.37, "Mo1–Cl5": 2.43}, "bader_charge_e": -1.07, "bader_charges_e": {"Mo1": 1.21, "Cl2": -0.59, "Cl3": -0.62, "Cl4": -0.53, "Cl5": -0.54}, "work_function_eV": {"the_layer_alone": 3.42, "with_it": 4.52}, "moment_of_the_cell_μB": 0.42, "wavenumbers_cm-1": "76 108 130 148 158 163 175 179 193 203 216 273 286 317 346", "to_the_nearest_spectators_Å": ["Mo1–N(l) 2.21", "Cl3–H(l) 2.60", "Cl4–C(l) 3.08"], "structure_Å": "Mo1 0.00 0.00 1.62; Cl2 0.22 0.02 4.05; Cl3 -2.37 -0.39 2.17; Cl4 -0.52 2.31 1.77; Cl5 0.32 -2.40 1.78; Mo(s) 0.30 -1.49 -0.62; Mo(s) -0.49 1.51 -0.62; Si(s) -2.08 -0.60 -0.12; Si(s) 1.94 0.64 -0.12; N(l) 2.13 0.56 1.71; H(l) -4.70 -1.11 3.07; C(l) 0.47 5.14 2.48"}, "doubts": ["Some of these results are doubtful; see the notes after them."], "notes_on_the_results": {"doubts": ["On PET-MAD 41 of 112 starts of MoCl4* on the clean face broke up, so it may split as it lands. Its state is only the lowest that stayed whole."]}, "run_times": ["a search for a fragment's layers with the learned potential PET-MAD (162 atoms): 3,865 s on 16 vCPUs (AMD EPYC).", "anneals by molecular dynamics, and relaxations with a learned potential, and not DFT (117 atoms): 123 s on one shared H100.", "relaxations with a learned potential, and not DFT, 2 runs (117 to 122 atoms): 2 s each on one shared H100.", "rev-vdW-DF2 relaxation of a slab in our DFT code, 9 runs (117 to 122 atoms): 153 to 866 s each on 16 vCPUs (AMD EPYC, Intel Xeon).", "rev-vdW-DF2 single point on a slab in our DFT code, with a search for lower electronic states, 5 runs (117 to 122 atoms): 30 to 836 s each on 16 vCPUs (AMD EPYC, Intel Xeon).", "a search for a fragment's poses with the learned potential PET-MAD (77 atoms): 916 s on 16 vCPUs (AMD EPYC).", "a search for a fragment's poses among spectators with the learned potential PET-MAD (122 atoms): 1,252 s on 16 vCPUs (AMD EPYC).", "r²SCAN+rVV10 single point on a slab in our DFT code, with a search for lower electronic states, 2 runs (117 atoms): 160 to 188 s each on 16 vCPUs (AMD EPYC).", "optB88-vdW single point on a slab in our DFT code, with a search for lower electronic states, 2 runs (117 atoms): 73 to 75 s each on 16 vCPUs (AMD EPYC).", "RPBE single point on a slab in our DFT code, with a search for lower electronic states, 2 runs (117 atoms): 49 to 63 s each on 16 vCPUs (AMD EPYC).", "rev-vdW-DF2 force constants of an adsorbate by finite differences in our DFT code (122 atoms): 737 s on 16 vCPUs (Intel Xeon).", "r²SCAN+rVV10 single point on a slab in our DFT code, with a search for lower electronic states, 2 runs (122 atoms): 216 to 776 s each on 32 vCPUs (AMD EPYC, Intel Xeon).", "optB88-vdW single point on a slab in our DFT code, with a search for lower electronic states, 2 runs (122 atoms): 150 to 315 s each on 32 vCPUs (AMD EPYC, Intel Xeon).", "RPBE single point on a slab in our DFT code, with a search for lower electronic states, 2 runs (122 atoms): 115 to 140 s each on 32 vCPUs (AMD EPYC).", "rev-vdW-DF2 relaxation with a molecule's height held in our DFT code, with the learned potential PET-MAD choosing the steps, 2 runs (122 atoms): 230 to 396 s each on 16 vCPUs (AMD EPYC).", "rev-vdW-DF2 single point on a slab in our DFT code, with a search for lower electronic states (122 atoms): 214 s on 32 vCPUs (AMD EPYC)."]}